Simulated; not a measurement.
{"formula": "Be2SnSiAs4", "space_group": "I-4", "property": "point defect", "of": {"defect": "Si on Be's site", "site": ["Be", "2a", 0, 0, 0]}, "method": {"name": "DD-RSH-CAM supercell at one k-point, with the atoms held where r²SCAN left them after a search in PBEsol, and corrected for its size", "program": "VASP 6.6.1, with our DFT code for the band gap and the permittivities, and pydefect 0.10.1 for the correction"}, "notes": ["Charges from +2 to 0 were calculated, in a supercell of 48 atoms whose images lie 10.2 Å apart. There, at one mean-value k-point, away from Γ, VASP relaxed eleven defect structures with PBEsol, and then, with r²SCAN, the best at each charge that the defect held. A relaxation stops, often at its first step in the second functional, once it is predicted to gain under 4 meV more in the first or 8 meV in the second, and that gain is counted. One that runs out of steps may have up to 50 meV left. The size correction (after Kumagai and Oba) uses a static permittivity of 12.0 to 12.1 by axis. Of two sites it is on the one that is lowest at a charge of +2, by 0.08 eV in PBEsol. Its other charges were started only there, and on another site its levels may differ.", "Only the nearest neighbours are listed, so longer bonds may be left out.", "A shallow level's depth isn't the hybrid's own, since the model takes its mass and permittivity from the study in r²SCAN.", "The remaining notes are on the crystal's structure and ground state.", "With spin–orbit coupling a gap in r²SCAN is usually too narrow, so it needn't be nearer the real one than the gap without."], "caution": "Some of these results are doubtful; see the notes after them.", "values": {"host_band_gap_eV": 1.34, "stable_charges": [2, 1, 0], "further_charges_may_be_stable": true, "transition_levels": [{"charges": "+2/+1", "above_valence_band_eV": 1.22, "below_conduction_band_eV": 0.12, "kind": "shallow donor"}, {"charges": "+1/0", "above_valence_band_eV": 1.31, "below_conduction_band_eV": 0.03, "kind": "shallow donor"}]}, "structure": {"cell": {"a": 5.475, "c": 10.974}, "sites": [["Be", "2a", 0, 0, 0], ["Be", "2c", 0, 0.5, 0.25], ["Sn", "2b", 0, 0, 0.5], ["Si", "2d", 0, 0.5, 0.75], ["As", "8g", 0.2164, 0.23, 0.1322]], "relaxed_in": "r²SCAN", "starting_structure": "a calculated one from the Open Quantum Materials Database"}, "ground_state": {"method": "r²SCAN", "program": "our DFT code", "energy_above_hull_meV_per_atom": 14, "magnetic_order": "none"}, "notes_on_the_results": {"notes": ["VASP then ran DD-RSH-CAM on two of the defect's structures and on the perfect cell, with the atoms held. Those are the states that were stable in r²SCAN or might become so, and the hybrid hasn't tested any other charge. The valence-band top is the perfect cell's highest level, moved by r²SCAN's step from its k-point to the true top, and the gap of 1.3 eV is DD-RSH-CAM's by our DFT code. These values leave out spin–orbit coupling, which narrows the ground state's gap by 0.10 eV. DD-RSH-CAM's share of exact exchange falls from 100% at short range to 9% at long range, which is the inverse of the crystal's electronic permittivity, and is half way between at 0.4 Å.", "As the Fermi level rises through the gap, the defect's charge goes from +2 to +1, then 0. (+2/+1) is shallow: no deeper state of its electron was found, and a hydrogen-like model with a calculated band mass of 0.31 free-electron masses binds it by roughly 0.12 eV. (+1/0) is shallow: no deeper state of its electron was found, and a hydrogen-like model with a calculated band mass of 0.31 free-electron masses binds it by roughly 0.029 eV. No negative state was found to be stable in the gap.", "Counting from the valence-band top, the study from r²SCAN's energies, in HSE06's gap of 1.3 eV, has (+2/+1) shallow, about 0.12 eV from the conduction-band bottom by a hydrogen-like model; (+1/0) shallow, about 0.029 eV from the conduction-band bottom by a hydrogen-like model.", "At a charge of +2, it has 4 As at 2.36 Å, where Be had 4 As at 2.26 Å.", "In DD-RSH-CAM some of the charge is in a band at a charge of +1, so that state is left out.", "No run was made at a negative charge, since the search stops where PBEsol shows no level of the defect's own for more electrons, so such a state isn't ruled out.", "These further numbers aren't settled. A state at a charge of +1 isn't counted, since some of the charge is in a band. If it is counted, then by DD-RSH-CAM's own states, at +2 and +1, (+2/+1) lies 0.40 eV below the conduction-band bottom. The energy of so spread an electron depends on the cell. At its one k-point, the perfect crystal's lowest empty level lies 0.33 eV above the conduction-band bottom, and the electron gains up to 0.18 eV by exchange with itself.", "The remaining notes are on the crystal's structure and ground state.", "At its size, the gap in r²SCAN is typically 20 to 40% too narrow, by our tests, and can be under half the real one."], "on_the_method": {"known_error": "This sort of defect wasn't checked systematically, but donors' levels deeper than 0.1 eV were 0.4 eV from measured ones on average, and anion vacancies' 0.2 eV."}}, "run_times": {"this_property": ["Our DFT code, r²SCAN DFPT permittivity and Born charges with their ground state (8 atoms, 128 k-points, 432-point k-mesh for the density and further k-points of its own for the field's response): 50 s on 16 vCPUs (AMD EPYC).", "Our DFT code, RPA@r²SCAN dielectric matrix at one q-point with its ground state (8 atoms, 4 k-points, 686 empty bands, 150 eV screening cutoff): 10 s on 16 vCPUs (AMD EPYC).", "Our DFT code, DD-RSH-CAM single point (8 atoms, 5×5×5 k-mesh): 49 s on 16 vCPUs (AMD EPYC).", "Our DFT code, DD-RSH-CAM's screened stand-in single point with band energies (8 atoms, 5×5×5 k-mesh, bands at 4 k-points): 1.9 min on 16 vCPUs (AMD EPYC).", "Our DFT code, r²SCAN single point (8 atoms, 75 k-points): 7 s on 4 vCPUs (AMD EPYC).", "Our DFT code, HSE06 single point with band energies (8 atoms, 5×5×5 k-mesh, bands at 4 k-points): 92 s on 16 vCPUs (AMD EPYC).", "Our DFT code, r²SCAN single point with band energies (8 atoms, 128 k-points, bands at 4 k-points): 9 s on 4 vCPUs (AMD EPYC).", "Our DFT code, r²SCAN DFPT Γ-point phonons, permittivity and Born charges with their ground state (8 atoms, 128 k-points, 432-point k-mesh for the density and further k-points of its own for the field's response): 82 s on 16 vCPUs (AMD EPYC).", "pydefect, finite-size charge corrections, 9 runs: 2 s each on 4 vCPUs (Intel Xeon), summing to 18 s.", "Its runs, timed or not, include those on the perfect crystal, and the semilocal search for the defect's structures."]}}